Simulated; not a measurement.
{"formula": "Gd2PtAl4Ge2", "space_group": "I4/mmm", "property": "Mössbauer parameters", "of": {"nucleus": "155Gd"}, "method": {"name": "r²SCAN", "program": "dft", "known_error": "In our tests its isomer shifts missed 17 measured ones by 0.02 mm/s on average, of a range of 0.7."}, "notes": ["The parameters are for atoms at rest. Velocities are for the γ ray of 86.5 keV. The coupling is eQVzz, for the ground level's tabulated quadrupole moment Q of +1270 mb (Stone, IAEA, INDC(NDS)-0833, 2021).", "The isomer shift is against a source in SmPd₃, from the density at the nucleus by a straight line that is fitted to the measured shifts of 17 sites. Thirteen of those sites are in closely related silicides, and none is in an oxide. In our tests on three metals, Vzz was 0.4 to 1.6 times the measured one.", "Spin–orbit coupling is left out, which can move the gradients at and beside Gd and Pt. In our tests it moved some heavy elements' by next to nothing, and Bi's in Bi₂Se₃ by over half.", "The gradients are those of the magnetic state, whose order, uneven filling of the orbitals or slight distortion can give a site a gradient or an asymmetry that the structure's symmetry forbids.", "The remaining notes are on the crystal's structure and ground state.", "r²SCAN can choose the wrong magnetic order in a metal."], "caution": "The crystal's structure or ground state is in some doubt; see the notes after the results.", "values": {"sites": {"Gd": {"isomer_shift_mm_per_s": 0.57, "quadrupole_coupling_mm_per_s": 1.24, "Vzz_1e21_V_per_m2": 2.83, "asymmetry": 0.07, "Vzz_axis": "along c (towards a neighbouring Ge)"}}}, "structure": {"cell": {"a": 4.232, "c": 19.574}, "sites": [["Gd", "4e", 0, 0, 0.1867], ["Pt", "2a", 0, 0, 0], ["Al", "8g", 0, 0.5, 0.0701], ["Ge", "4e", 0, 0, 0.3389]], "relaxed_in": "r²SCAN", "starting_structure": "a calculated one, made by putting other elements into a structure from the Materials Project or the Crystallography Open Database and relaxing it with the learned potential PET-OMat"}, "ground_state": {"method": "r²SCAN", "program": "dft", "energy_above_hull_meV_per_atom": 0, "magnetic_order": "antiferromagnetic"}, "notes_on_the_results": {"notes": ["No hyperfine field is given, since in our tests at Eu and Gd its contact part was 3 to 8 times the whole measured field.", "The remaining notes are on the crystal's structure and ground state.", "In its magnetic order, a distortion strains the crystal by up to 0.3%, which is averaged out in the structure that is given."]}, "run_times": {"this_property": ["r²SCAN single point with electric field gradients, 2 runs (18 atoms, spin-polarised): 4.8 min (576 k-points) and 7.9 min (280 k-points) on 16 vCPUs (Intel Xeon)."]}}